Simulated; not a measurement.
{"formula": "Ba2AmTaO6", "space_group": "R-3", "property": "effective masses", "method": {"name": "r²SCAN without spin–orbit coupling or phonons, as the bare bands' conductivity masses, averaged over each edge's carriers at 300 K", "program": "The DFT code and BoltzTraP2 26.3.1"}, "notes": ["A carrier's mass is the harmonic mean over directions.", "The distance to the next band is the least at one k-point, among the states within 0.1 eV of the edge.", "A density-of-states mass is that of one band with both spins which would hold as many carriers.", "The moments are held in their order, which a real crystal may have lost at 300 K. Another order, even of nearly the same energy, can halve or double a heavy mass.", "In reality an actinide's 5f bands are much changed by spin–orbit coupling and by correlation, which are left out, so the figures for any edge that is made of them are only a rough guide.", "Coordinates of k are in the reciprocal axes of the conventional cell.", "The remaining notes are on the crystal's structure and ground state.", "Nearly all the compounds of Am from which the hull is built are copies of like elements' compounds, so a missing competing phase is likelier than usual.", "A partly filled 5f shell has several states in r²SCAN, and a calculation can end in one that is up to 0.1 eV per atom above the lowest, with another gap and another ranking of the magnetic orders. In our tests against measurement, r²SCAN bound trivalent americium too weakly, by about 0.8 eV for each Am atom, and tetravalent by 0.4. So it can make americium divalent where it really isn't.", "The ground state's moments on americium are the spins alone, without the orbital moments that spin–orbit coupling brings. In trivalent americium, the usual kind, the orbital moment cancels the spin, so americium may really have no moment.", "r²SCAN puts the filled 5f levels of americium too high and the empty ones too low, so the real gap may be much wider than r²SCAN's, as it was by 1.5 to 2 eV in our tests of three dioxides.", "The ground state's two gaps alone don't show whether spin–orbit coupling has inverted the bands.", "With spin–orbit coupling a gap in r²SCAN is usually too narrow, unless the bands are inverted, so it needn't be nearer the real one than the gap without.", "r²SCAN can choose the wrong magnetic order, or give one to a crystal that really has none."], "caution": "Some of these results are doubtful; see the notes after them.", "structure": {"cell": {"a": 6.101, "c": 14.606}, "sites": [["Ba", "6c", 0, 0, 0.2521], ["Am", "3a", 0, 0, 0], ["Ta", "3b", 0, 0, 0.5], ["O", "18f", 0.0298, 0.4643, 0.2457]], "relaxed_in": "r²SCAN", "starting_structure": "a guess, made by putting other elements into another crystal's structure, with its cell estimated from like compounds, by learned potentials and a fit to DFT's volumes"}, "values": {"electron_mass_mₑ": 4.5, "electron_masses_by_direction_mₑ": {"in the ab plane": 4.3, "along c": 4.9}, "electron_density_of_states_mass_mₑ": 3.6, "effective_density_of_conduction_states_at_300_K_per_cm3": 1.7e+20, "conduction_bottom_at": "zone-boundary point k = (0, 0, 1.5)", "distance_to_the_next_conduction_band_of_its_spin_eV": 1.6, "distance_to_the_conduction_bottom_of_the_other_spin_eV": 1.44, "hole_mass_mₑ": 3.7, "hole_masses_by_direction_mₑ": {"in the ab plane": 3.5, "along c": 4.2}, "hole_density_of_states_mass_mₑ": 6.7, "effective_density_of_valence_states_at_300_K_per_cm3": 4.4e+20, "valence_top_at": "zone-boundary point k = (0, 0.5, 1)", "distance_to_the_next_valence_band_of_its_spin_eV": 0.0, "distance_to_the_valence_top_of_the_other_spin_eV": 2.47}, "ground_state": {"method": "r²SCAN", "program": "dft", "energy_above_hull_meV_per_atom": 0, "magnetic_order": "ferromagnetic", "kind_of_order_is_decided_in_this_method": false}, "notes_on_the_results": {"notes": ["HSE06 puts the valence top at Γ, so the holes' masses may differ from these.", "The gap of these bands, 0.56 eV, is well under HSE06's, 3.04, so their edges may be other states than the real ones, or have other shapes.", "The remaining notes are on the crystal's structure and ground state.", "The magnetic order is undecided, since the lowest states are too close to rank with confidence."], "on_the_method": {"known_error": "We have no test on magnets or on bands as narrow as its electrons' and holes', whose masses depend strongly on the functional, and whose real carriers often hop as small polarons."}}, "run_times": {"this_property": ["r²SCAN single point with band energies, 5 runs (10 atoms, 6×6×6 k-mesh, spin-polarised): from 14 s (bands at 227 k-points) to 54 s (bands at 320 k-points) on 16 vCPUs, summing to 2.9 min.", "BoltzTraP2, band interpolation and Boltzmann transport (10 atoms, 3 bands, 536 irreducible k-points): 8 s on 4 vCPUs (AMD EPYC).", "Together these used 46 vCPU-minutes."]}}